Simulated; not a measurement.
{"formula": "TiTa8W2", "space_group": "C2/m", "property": "plasma frequency and Fermi velocity", "method": {"name": "r²SCAN", "program": "The DFT code and BoltzTraP2 26.3.1", "known_error": "In our tests on 28 metals, its plasma frequencies missed the measured ones by 13% in the median and were mostly too high, most of all in the magnets Fe and FeSn, at 1.7 and 2.6 times the measured."}, "notes": ["These are the figures of the magnetic order that is given, and can change much with that order."], "caution": "Some of these results are doubtful; see the notes after them.", "values": {"plasma_frequency_eV": null, "rms_fermi_velocity_1e5_m_per_s": null, "resistivity_times_mean_free_path_1e-16_ohm_m2": null}, "structure": {"cell": {"a": 13.545, "b": 4.616, "c": 7.106, "beta": 119.85}, "sites": [["Ti", "2a", 0, 0, 0], ["Ta", "4i", 0.0955, 0, 0.458], ["Ta", "4i", 0.1828, 0, 0.9215], ["Ta", "4i", 0.3591, 0, 0.8064], ["Ta", "4i", 0.452, 0, 0.2688], ["W", "4i", 0.2726, 0, 0.361]], "relaxed_in": "r²SCAN", "starting_structure": "a calculated one from the Alexandria database"}, "ground_state": {"method": "r²SCAN", "program": "dft", "energy_above_hull_meV_per_atom": 23, "magnetic_order": "antiferromagnetic", "kind_of_order_is_decided_in_this_method": false}, "notes_on_the_results": {"notes": ["The sums over the Fermi surface are at 300 K, without spin–orbit coupling. The plasma frequency is Drude's, unscreened. All electrons are taken to have one mean free path λ, which isn't calculated. Correlations that make electrons heavier are left out. The figures below failed a check, so they are only a guide, and aren't given as values.", "The plasma frequency is 4.71 eV at 15° from a, 4.33 along b and 4.21 at 15° from the normal to the ab plane, with a root mean square of 4.42. The root-mean-square velocity is 3.60 × 10⁵ m/s. On their own k-mesh, these sums have 1.01 states per eV and atom at the Fermi level.", "The resistivity times λ is 9.42 × 10⁻¹⁶ Ω m² at 7° from a, 9.88 along b and 11.2 at 7° from the normal to the ab plane, with a harmonic mean of 10.1.", "These figures aren't quite converged: between the two densest k-meshes that were used, the lowest, the middle and the highest plasma frequency differ by 0.14, 0.24 and 0.17 eV, and their root mean square by 4%.", "These figures fail our check of the slopes at some points, where the interpolated ones are about 7% too shallow.", "The remaining notes are on the crystal's structure and ground state.", "The magnetic order is undecided, since the lowest states are too close to rank with confidence. Only some starts reach its moments, and DFT often gives such a metal moments that the real one lacks, so this one's may not be real."]}, "run_times": {"this_property": ["r²SCAN single point with band energies, 51 runs (22 atoms, 288 k-points, spin-polarised): from 74 s (bands at 283 k-points) to 4.2 min (bands at 334 k-points) on 16 vCPUs, summing to 2.2 h.", "BoltzTraP2, band interpolation and Boltzmann transport, 4 runs (22 atoms): from 7 s (40 bands, 431 irreducible k-points) to 12 s (40 bands, 1,130 irreducible k-points) on 4 vCPUs, summing to 35 s.", "BoltzTraP2, band interpolation and Boltzmann transport, 2 runs (22 atoms, 40 bands): 42 s (3,333 irreducible k-points) and 5.5 min (9,792 irreducible k-points) on 32 vCPUs (AMD EPYC).", "Together these used 38 vCPU-hours."]}}